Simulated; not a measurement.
{"formula": "LiSrSmS3", "space_group": "C2/m", "property": "relaxed structure and formation energy", "method": {"name": "r²SCAN", "program": "our DFT code", "known_error": "On compounds of trivalent lanthanides with 4f in the core in our tests, it missed measured volumes by 1.5% and five formation enthalpies by 0.1 eV per atom on average. Its competing phases and elements may have used any of our builds. Put on one zero, their energies agreed within 0.13 meV per atom in nine of ten, but about one magnetic run in fifty ended in another state."}, "notes": ["A learned potential took the relaxation's first steps, and DFT finished it. No distortion of lower symmetry was looked for, except any that an order of spins or orbitals brings, so the crystal may be unstable against one.", "The hull is built from a list of measured and predicted phases of these elements, in the same method. Most of those were relaxed by a learned potential and then loosely by DFT, which in a few left the potential's cell as it was.", "A label such as S1 counts that element's sites, in the structure's order.", "Our list of phases has no other structure of this formula, so none was compared.", "Sm is calculated as trivalent, with its 4f electrons held in the core, so their moment and levels are left out. Its PAW file is pslibrary's, regenerated with an added f projector that was set by agreement with VASP.", "Holding 4f in the core leaves false steps in formation energy from one lanthanide to the next. The energy above the hull mostly cancels these steps. A frozen 4f shell overstates the lanthanides' contraction. In our r²SCAN tests against measured cells, insulators' volumes were typically 2% too large with Pr or Nd and 1 to 2% too small with Dy to Tm, against 0.5% too large with Y, La or Lu. Sm's empty 4f level may really lie below the conduction band, and narrow the gap.", "The gap in r²SCAN is typically 20 to 30% too narrow, by our tests."], "values": {"formation_energy_eV_per_atom": -2.21, "energy_above_hull_meV_per_atom": 0, "band_gap_eV": 1.94, "gap_is_direct": false, "least_direct_gap_eV": 2.11, "density_g_per_cm3": 4.04, "volume_Å3_per_atom": 23.37, "magnetic_order_without_4f_moments": "none", "dimensions_of_bonding": 3, "is_polar": false, "nearest_neighbours_Å": {"Li–S": 2.5, "Sm–S": 2.76, "Sr–S": 2.99}, "neighbours": {"Li": "5 S at 2.50 to 2.98 Å [distorted LiS₅ trigonal bipyramid]", "Sr": "7 S at 2.99 to 3.20 Å", "Sm": "6 S (3 at 2.76, 1 at 2.81 and 2 at 2.82 Å) [SmS₆ octahedron, angles 86 to 94°]", "S1": "2 Li at 2.50 Å (180° apart) and 4 Sr at 2.99 Å", "S2": "4 Li at 2.62 Å and 2 Sm at 2.76 Å", "S3": "1 Li at 2.74 Å, 3 Sm (1 at 2.81 and 2 at 2.82 Å) and 2 Sr at 3.10 Å", "S4": "2 Sm at 2.76 Å, 1 Li at 2.98 Å and 3 Sr (2 at 3.08 and 1 at 3.20 Å)"}, "shortest_distances_of_other_pairs_Å": {"Li–Li": 3.37, "Li–Sm": 3.81, "Li–Sr": 3.89}, "lowest_mixture_of_other_formulas": [{"formula": "LiSmS2", "space_group": "R-3m", "share_of_atoms": 0.667, "formation_energy_eV_per_atom": -2.078, "structure_is_from": "the Materials Project"}, {"formula": "SrS", "space_group": "Fm-3m", "share_of_atoms": 0.333, "formation_energy_eV_per_atom": -2.464, "structure_is_from": "the Materials Project"}], "energy_above_that_mixture_meV_per_atom": -3}, "structure": {"cell": {"a": 17.199, "b": 4.019, "c": 8.372, "beta": 104.28}, "sites": [["Li", "4i", -0.0022, 0, 0.7001], ["Sr", "4i", 0.3673, 0, 0.9347], ["Sm", "4i", 0.3342, 0, 0.4081], ["S", "2a", 0, 0, 0], ["S", "2d", 0, 0.5, 0.5], ["S", "4i", 0.1662, 0, 0.3565], ["S", "4i", 0.1757, 0, 0.8216]], "relaxed_in": "r²SCAN", "before_relaxation": {"source": "a calculated one from the Open Quantum Materials Database", "space_group": "C2/m", "cell": {"a": 17.193, "b": 4.025, "c": 8.37, "beta": 104.45}, "sites": [["Li", "4i", 0, 0, 0.7003], ["Sr", "4i", 0.3679, 0, 0.9362], ["Sm", "4i", 0.3341, 0, 0.4092], ["S", "2a", 0, 0, 0], ["S", "2d", 0, 0.5, 0.5], ["S", "4i", 0.1656, 0, 0.355], ["S", "4i", 0.1752, 0, 0.8207]]}}, "notes_on_the_results": {"notes": ["Through its 5 S, Li shares edges with 1 Li, 4 Sr and 4 Sm, and corners with 5 Li (Li–S–Li 100 to 180°), 1 Sr and 1 Sm. Through its 7 S, Sr shares faces with 2 Sr, edges with 4 Li, 3 Sr and 4 Sm, and corners with 1 Li, 2 Sr and 4 Sm. Through its 6 S, Sm shares edges with 4 Li, 4 Sr and 4 Sm, and corners with 1 Li, 4 Sr and 1 Sm (Sm–S–Sm 180°).", "The formation energy is relative to bcc Li, fcc Sr (ferromagnetic in r²SCAN, unlike the real metal; the moments lower that metal by about 8 meV per Sr atom), rhombohedral Sm and orthorhombic S₈.", "No moments survive from a start with parallel spins.", "The band gap is indirect, from the zone-boundary point k = (1, 0, −0.5) to the zone-boundary point k = (1, 0, 0). The least direct gap lies at the zone-boundary point k = (1, 0, 0). Here k is in the reciprocal axes of the conventional cell."]}, "run_times": {"relaxation_and_ground_state": ["The learned potential PET-OMat, first guess at the structure, which DFT may not use (12 atoms): 6 s on 4 vCPUs (Intel Xeon).", "Our DFT code, r²SCAN single point, 2 runs (12 atoms): 16 s (36 k-points, spin-polarised) and 19 s (135 k-points) on 4 vCPUs (Intel Xeon).", "Our DFT code, r²SCAN relaxation (12 atoms, 36 k-points, 6 steps): 17 s on 4 vCPUs (Intel Xeon).", "Our DFT code, r²SCAN single point with band energies (12 atoms, 36 k-points, bands at 86 k-points): 8 s on 16 vCPUs (Intel Xeon).", "Our DFT code, r²SCAN single point with band energies (12 atoms, 36 k-points, bands at 26 k-points): 17 s on 4 vCPUs (Intel Xeon).", "Together these used 7.1 vCPU-minutes."]}}